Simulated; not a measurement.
{"material": "amorphous Ta₂O₅ on GaP", "family": "amorphous insulators on silicon, germanium and other cubic channels", "design": {"channel": "GaP", "host": "Ta", "guest": null, "share": 0.1, "nitrogen": 0}, "what": "one periodic stack of amorphous Ta₂O₅ and GaP(001), with two interfaces", "formula": "Ga48Ta32O92P40", "method": "A stack is periodic, with two abrupt interfaces on GaP(001), and has no native oxide, interlayer, hydrogen or fixed charge. Both of the channel's faces end in Ga. The insulator has just enough extra anions to take the electrons of the faces' cut bonds. The insulator was melted and quenched between the faces by the learned potential PET-MAD, with every mass set to 25 u, under restraints that keep the channel whole, its back bonds free of anions, the anions apart and the film unpolarised. Then r²SCAN relaxed it for up to about eight steps at one k-point, with the channel's inner planes held, and lined up the two sides by the potentials at their atoms. The insulator's edges are medians over 6 cells of the glass alone, which PET-MAD quenched and r²SCAN relaxed. They are from PBE0 with 1/ε∞ of exact exchange, in one snapshot of PET-MAD's zero-point and 300 K vibrations. The channel's edges are HSE06's at r²SCAN's lattice, with the valence edge raised as spin–orbit coupling raises r²SCAN's. The code is our DFT code, but for the channel's lattice and spin–orbit shift and the glass's ε∞, which are VASP's.", "check_against_measurements": {"summary": "This method failed its check, against internal photoemission from one group on 12 channels and photoemission from seven groups on silicon. Between channels, a change in the insulator's conduction edge over the channel's valence edge was 0.68 eV off (root mean square), where 0.5 was allowed and predicting no change gives 0.70. A change of insulator was 0.69 eV off for electrons, against 0.64, and 0.87 for holes, against 0.92. Without silica, both were about twice as far off as predicting no change. Against internal photoemission, the conduction edges of insulators other than silica lay 0.5 eV too low on silicon, on average, and 0.5 eV too high on germanium. Barriers for holes were 0.7 eV too high on average, and Al₂O₃'s and HfO₂'s on silicon 0.9 to 2.3 eV too high. Nine of the alloy channels weren't compared, SiGe among them. The channel's gap, which the barrier for electrons subtracts, is unchecked, as are the density, the permittivity and the bonds.", "properties": {}}, "caveats": ["The potential feels no long-range field, and it sets where the ions near the interface end up, and so the interface's dipole. Melting eight pairs again in r²SCAN moved their mean barriers by up to 0.7 eV, and the standard errors leave that out.", "A stack has a gap if r²SCAN gives it over 0.3 eV at its one k-point. The others are averaged in, and the mean is unsound if they are the majority.", "By our own rule, a cell is partly crystallised if its cations' strongest Bragg peak is over half a perfect crystal's. Glassy ones have 0.15 to 0.4 of it, and some lie between.", "The hybrid's gaps of these glasses can miss those of real films by about 2 eV either way. Silica's is 9.9 eV against a measured 8.9 (Afanas'ev and Stesmans, 2000)."], "this_stack": {"electron_barrier_ev": 0.419, "hole_barrier_ev": 3.023, "r2scan_gap_at_one_k_point_ev": 1.844}, "mean_of_all_stacks": {"electron_barrier_ev": 0.711, "hole_barrier_ev": 2.731, "percent_with_a_gap": 100.0}, "partly_crystallised": false, "strongest_bragg_peak_of_the_cations": 0.245, "mean_atom_of_the_channel_faces": {"bonds_to_insulator_anions": 2.0, "bonds_to_insulator_cations": 0.062, "bonds_along_the_face": 0.0, "share_with_under_four_bonds": 0.0}, "largest_force_left_ev_angstrom": 0.127, "quench_ps": 13.8, "structure_from_learned_potential": {"lattice_angstrom": [[10.9, 0.0, 0.0], [0.0, 10.9, 0.0], [0.0, 0.0, 31.743]], "sites_fractional": [["Ga", 0.0216, 0.0269, 0.4213], ["Ga", 0.2305, 0.2237, 0.4235], ["Ga", 0.0402, 0.547, 0.4325], ["Ga", 0.2495, 0.76, 0.4316], ["Ga", 0.4684, 0.9781, 0.4297], ["Ga", 0.7506, 0.2764, 0.4378], ["Ga", 0.5155, 0.5251, 0.433], ["Ga", 0.7454, 0.737, 0.4302], ["P", 0.1296, 0.386, 0.389], ["P", 0.3727, 0.1158, 0.3833], ["P", 0.127, 0.8771, 0.3845], ["P", 0.3815, 0.636, 0.3887], ["P", 0.6151, 0.3739, 0.3894], ["P", 0.8726, 0.1446, 0.3868], ["P", 0.6278, 0.8789, 0.3912], ["P", 0.8823, 0.6272, 0.386], ["Ga", 0.0034, 0.26, 0.3442], ["Ga", 0.2484, 0.9965, 0.341], ["Ga", 0.0004, 0.752, 0.3428], ["Ga", 0.2567, 0.505, 0.3454], ["Ga", 0.4996, 0.2488, 0.3438], ["Ga", 0.7533, 0.0078, 0.3457], ["Ga", 0.5054, 0.7538, 0.3444], ["Ga", 0.751, 0.4981, 0.3454], ["P", 0.125, 0.125, 0.3005], ["P", 0.375, 0.375, 0.3005], ["P", 0.125, 0.625, 0.3005], ["P", 0.375, 0.875, 0.3005], ["P", 0.625, 0.125, 0.3005], ["P", 0.875, 0.375, 0.3005], ["P", 0.625, 0.625, 0.3005], ["P", 0.875, 0.875, 0.3005], ["Ga", 0.0, 0.0, 0.2575], ["Ga", 0.25, 0.25, 0.2575], ["Ga", 0.0, 0.5, 0.2575], ["Ga", 0.25, 0.75, 0.2575], ["Ga", 0.5, 0.0, 0.2575], ["Ga", 0.75, 0.25, 0.2575], ["Ga", 0.5, 0.5, 0.2575], ["Ga", 0.75, 0.75, 0.2575], ["P", 0.125, 0.375, 0.2146], ["P", 0.375, 0.125, 0.2146], ["P", 0.125, 0.875, 0.2146], ["P", 0.375, 0.625, 0.2146], ["P", 0.625, 0.375, 0.2146], ["P", 0.875, 0.125, 0.2146], ["P", 0.625, 0.875, 0.2146], ["P", 0.875, 0.625, 0.2146], ["Ga", 0.0, 0.25, 0.1717], ["Ga", 0.25, 0.0, 0.1717], ["Ga", 0.0, 0.75, 0.1717], ["Ga", 0.25, 0.5, 0.1717], ["Ga", 0.5, 0.25, 0.1717], ["Ga", 0.75, 0.0, 0.1717], ["Ga", 0.5, 0.75, 0.1717], ["Ga", 0.75, 0.5, 0.1717], ["P", 0.125, 0.125, 0.1288], ["P", 0.375, 0.375, 0.1288], ["P", 0.125, 0.625, 0.1288], ["P", 0.375, 0.875, 0.1288], ["P", 0.625, 0.125, 0.1288], ["P", 0.875, 0.375, 0.1288], ["P", 0.625, 0.625, 0.1288], ["P", 0.875, 0.875, 0.1288], ["Ga", 0.0038, 0.9916, 0.086], ["Ga", 0.2575, 0.2439, 0.0862], ["Ga", 0.0023, 0.4947, 0.0888], ["Ga", 0.2529, 0.7517, 0.0855], ["Ga", 0.5009, 0.9988, 0.0842], ["Ga", 0.7498, 0.2497, 0.0847], ["Ga", 0.5082, 0.4932, 0.0852], ["Ga", 0.7542, 0.7458, 0.0851], ["P", 0.1288, 0.371, 0.0485], ["P", 0.3748, 0.1221, 0.0388], ["P", 0.1212, 0.8657, 0.04], ["P", 0.3884, 0.627, 0.047], ["P", 0.6278, 0.3703, 0.036], ["P", 0.8785, 0.1181, 0.0457], ["P", 0.637, 0.8792, 0.043], ["P", 0.8815, 0.6108, 0.0442], ["Ga", 0.0195, 0.2316, 0.0079], ["Ga", 0.2307, 0.0061, 0.9992], ["Ga", 0.0192, 0.7098, 0.9984], ["Ga", 0.2395, 0.5186, 0.0114], ["Ga", 0.5116, 0.2312, 0.9921], ["Ga", 0.738, 0.0284, 0.9997], ["Ga", 0.5195, 0.7445, 0.0045], ["Ga", 0.7996, 0.4573, 0.0], ["O", 0.4708, 0.8476, 0.7914], ["O", 0.0593, 0.5456, 0.7638], ["Ta", 0.9461, 0.3622, 0.9186], ["O", 0.1235, 0.3749, 0.9445], ["O", 0.9491, 0.4939, 0.4781], ["O", 0.4668, 0.3005, 0.5513], ["Ta", 0.5725, 0.8827, 0.7445], ["O", 0.7796, 0.1994, 0.7955], ["O", 0.8893, 0.6813, 0.654], ["O", 0.1539, 0.6459, 0.4558], ["Ta", 0.2781, 0.7757, 0.6983], ["O", 0.7235, 0.3976, 0.4772], ["O", 0.8359, 0.0285, 0.8542], ["O", 0.5664, 0.346, 0.853], ["Ta", 0.7634, 0.3458, 0.8244], ["O", 0.2574, 0.2078, 0.9025], ["Ta", 0.196, 0.1809, 0.8047], ["Ta", 0.9991, 0.5851, 0.7115], ["O", 0.8186, 0.5206, 0.7177], ["O", 0.2894, 0.8436, 0.55], ["O", 0.9368, 0.9498, 0.4658], ["O", 0.3964, 0.0199, 0.8802], ["O", 0.9032, 0.3277, 0.9792], ["O", 0.3667, 0.4761, 0.8946], ["O", 0.0478, 0.1828, 0.6867], ["O", 0.9267, 0.7404, 0.7325], ["Ta", 0.5115, 0.5069, 0.8627], ["O", 0.3446, 0.4016, 0.9843], ["O", 0.2969, 0.706, 0.7555], ["O", 0.7544, 0.7603, 0.5901], ["O", 0.6414, 0.7149, 0.7409], ["O", 0.3628, 0.2025, 0.8255], ["O", 0.5016, 0.0434, 0.4822], ["O", 0.2854, 0.8124, 0.6378], ["Ta", 0.8873, 0.8429, 0.6878], ["O", 0.2653, 0.172, 0.6066], ["O", 0.4284, 0.4984, 0.4848], ["O", 0.7733, 0.8021, 0.8878], ["O", 0.2243, 0.13, 0.7494], ["O", 0.7953, 0.5475, 0.5539], ["O", 0.6459, 0.6117, 0.4543], ["Ta", 0.6537, 0.89, 0.5796], ["O", 0.7134, 0.0178, 0.6154], ["O", 0.4036, 0.8052, 0.9692], ["Ta", 0.3901, 0.967, 0.5191], ["Ta", 0.4596, 0.1766, 0.8764], ["O", 0.5294, 0.8439, 0.621], ["O", 0.0237, 0.4282, 0.6825], ["O", 0.9014, 0.4279, 0.8114], ["O", 0.9016, 0.7358, 0.957], ["O", 0.6177, 0.1161, 0.9762], ["Ta", 0.6659, 0.5457, 0.7386], ["O", 0.2002, 0.3413, 0.5356], ["O", 0.8244, 0.7182, 0.4812], ["O", 0.4167, 0.3662, 0.6311], ["Ta", 0.9498, 0.2989, 0.6531], ["O", 0.0201, 0.1192, 0.779], ["O", 0.7899, 0.1665, 0.4807], ["O", 0.0299, 0.4575, 0.8795], ["O", 0.8078, 0.9964, 0.9467], ["Ta", 0.4682, 0.5201, 0.6482], ["O", 0.9633, 0.8937, 0.8057], ["O", 0.5393, 0.1601, 0.6463], ["O", 0.9968, 0.1936, 0.9094], ["O", 0.6668, 0.4613, 0.7901], ["Ta", 0.3467, 0.7237, 0.8105], ["O", 0.7233, 0.9022, 0.6862], ["Ta", 0.8524, 0.032, 0.7935], ["Ta", 0.288, 0.3613, 0.9313], ["O", 0.2138, 0.8336, 0.8278], ["O", 0.1444, 0.3417, 0.8123], ["O", 0.1461, 0.0727, 0.8489], ["O", 0.456, 0.2592, 0.9327], ["O", 0.414, 0.6081, 0.5959], ["O", 0.8022, 0.2008, 0.6722], ["O", 0.6417, 0.5792, 0.8887], ["Ta", 0.0745, 0.0507, 0.7223], ["O", 0.7115, 0.9423, 0.7811], ["O", 0.5156, 0.8424, 0.542], ["O", 0.9043, 0.9878, 0.7329], ["O", 0.4743, 0.5945, 0.8144], ["O", 0.3479, 0.8791, 0.462], ["O", 0.5879, 0.0516, 0.7211], ["Ta", 0.7278, 0.9728, 0.8971], ["O", 0.634, 0.5744, 0.6323], ["O", 0.0068, 0.9427, 0.6672], ["O", 0.8478, 0.4288, 0.6275], ["O", 0.0047, 0.1065, 0.5416], ["Ta", 0.0552, 0.8327, 0.8483], ["O", 0.1143, 0.1205, 0.9757], ["Ta", 0.3613, 0.3634, 0.51], ["O", 0.4692, 0.057, 0.5701], ["Ta", 0.1491, 0.1906, 0.5603], ["O", 0.0113, 0.67, 0.8466], ["O", 0.0505, 0.919, 0.9008], ["O", 0.2581, 0.9725, 0.9412], ["Ta", 0.765, 0.6729, 0.9294], ["O", 0.7514, 0.9593, 0.5337], ["O", 0.559, 0.4712, 0.7013], ["Ta", 0.1272, 0.0787, 0.9105], ["Ta", 0.0785, 0.5086, 0.8231], ["O", 0.8281, 0.5049, 0.9411], ["O", 0.1855, 0.912, 0.718], ["O", 0.3478, 0.2642, 0.4657], ["Ta", 0.4054, 0.8721, 0.9149], ["O", 0.1438, 0.6166, 0.9797], ["O", 0.8097, 0.3265, 0.8818], ["O", 0.3879, 0.746, 0.8765], ["O", 0.5739, 0.8977, 0.9162], ["Ta", 0.8741, 0.0462, 0.507], ["Ta", 0.3901, 0.7782, 0.593], ["Ta", 0.678, 0.0803, 0.6704], ["O", 0.1179, 0.1329, 0.4505], ["Ta", 0.7908, 0.5885, 0.6125], ["O", 0.2585, 0.0874, 0.5292], ["Ta", 0.4341, 0.2015, 0.6014], ["Ta", 0.7958, 0.5491, 0.4938], ["O", 0.3643, 0.6114, 0.6796], ["O", 0.4407, 0.8483, 0.7074], ["O", 0.1301, 0.6715, 0.6894], ["O", 0.2319, 0.5833, 0.8267], ["O", 0.6452, 0.6803, 0.9697], ["O", 0.6162, 0.109, 0.8766], ["O", 0.0368, 0.2602, 0.6043]]}, "structure_after_r2scan": {"lattice_angstrom": [[10.9, 0.0, 0.0], [0.0, 10.9, 0.0], [0.0, 0.0, 31.743]], "sites_fractional": [["Ga", 0.0126, 0.027, 0.4217], ["Ga", 0.2257, 0.223, 0.4224], ["Ga", 0.0339, 0.5463, 0.4332], ["Ga", 0.2422, 0.7594, 0.4308], ["Ga", 0.4578, 0.9783, 0.4321], ["Ga", 0.7415, 0.2738, 0.4344], ["Ga", 0.5081, 0.5255, 0.4327], ["Ga", 0.7396, 0.736, 0.4299], ["P", 0.1262, 0.387, 0.3892], ["P", 0.3702, 0.1156, 0.3835], ["P", 0.1194, 0.8769, 0.3847], ["P", 0.3778, 0.6383, 0.3883], ["P", 0.6073, 0.3749, 0.3885], ["P", 0.8692, 0.1479, 0.3862], ["P", 0.6212, 0.8811, 0.3929], ["P", 0.8775, 0.6262, 0.386], ["Ga", 0.0038, 0.2597, 0.3438], ["Ga", 0.2456, 0.9946, 0.3414], ["Ga", 0.9978, 0.7495, 0.3425], ["Ga", 0.255, 0.5046, 0.3452], ["Ga", 0.4968, 0.2468, 0.3431], ["Ga", 0.7508, 0.0069, 0.346], ["Ga", 0.5045, 0.7546, 0.3445], ["Ga", 0.748, 0.4964, 0.3452], ["P", 0.125, 0.125, 0.3005], ["P", 0.375, 0.375, 0.3005], ["P", 0.125, 0.625, 0.3005], ["P", 0.375, 0.875, 0.3005], ["P", 0.625, 0.125, 0.3005], ["P", 0.875, 0.375, 0.3005], ["P", 0.625, 0.625, 0.3005], ["P", 0.875, 0.875, 0.3005], ["Ga", 0.0, 0.0, 0.2575], ["Ga", 0.25, 0.25, 0.2575], ["Ga", 0.0, 0.5, 0.2575], ["Ga", 0.25, 0.75, 0.2575], ["Ga", 0.5, 0.0, 0.2575], ["Ga", 0.75, 0.25, 0.2575], ["Ga", 0.5, 0.5, 0.2575], ["Ga", 0.75, 0.75, 0.2575], ["P", 0.125, 0.375, 0.2146], ["P", 0.375, 0.125, 0.2146], ["P", 0.125, 0.875, 0.2146], ["P", 0.375, 0.625, 0.2146], ["P", 0.625, 0.375, 0.2146], ["P", 0.875, 0.125, 0.2146], ["P", 0.625, 0.875, 0.2146], ["P", 0.875, 0.625, 0.2146], ["Ga", 0.0, 0.25, 0.1717], ["Ga", 0.25, 0.0, 0.1717], ["Ga", 0.0, 0.75, 0.1717], ["Ga", 0.25, 0.5, 0.1717], ["Ga", 0.5, 0.25, 0.1717], ["Ga", 0.75, 0.0, 0.1717], ["Ga", 0.5, 0.75, 0.1717], ["Ga", 0.75, 0.5, 0.1717], ["P", 0.125, 0.125, 0.1288], ["P", 0.375, 0.375, 0.1288], ["P", 0.125, 0.625, 0.1288], ["P", 0.375, 0.875, 0.1288], ["P", 0.625, 0.125, 0.1288], ["P", 0.875, 0.375, 0.1288], ["P", 0.625, 0.625, 0.1288], ["P", 0.875, 0.875, 0.1288], ["Ga", 0.0027, 0.9923, 0.0857], ["Ga", 0.256, 0.2453, 0.0861], ["Ga", 0.0013, 0.4957, 0.0881], ["Ga", 0.2518, 0.7524, 0.085], ["Ga", 0.4995, 0.9997, 0.0842], ["Ga", 0.7489, 0.2501, 0.0845], ["Ga", 0.506, 0.4949, 0.0849], ["Ga", 0.7539, 0.7461, 0.0855], ["P", 0.1285, 0.3725, 0.0473], ["P", 0.3721, 0.1227, 0.038], ["P", 0.1187, 0.8659, 0.0389], ["P", 0.3869, 0.6283, 0.0453], ["P", 0.6246, 0.3699, 0.0353], ["P", 0.8757, 0.1176, 0.0447], ["P", 0.6362, 0.8789, 0.0431], ["P", 0.8791, 0.6123, 0.0431], ["Ga", 0.0179, 0.2318, 0.0076], ["Ga", 0.2277, 0.0076, 0.9981], ["Ga", 0.0165, 0.7105, 0.9968], ["Ga", 0.2367, 0.5207, 0.0094], ["Ga", 0.508, 0.2304, 0.9911], ["Ga", 0.7322, 0.027, 0.9994], ["Ga", 0.5204, 0.746, 0.0032], ["Ga", 0.7934, 0.4601, 0.9994], ["O", 0.4204, 0.8659, 0.7946], ["O", 0.0241, 0.5492, 0.7623], ["Ta", 0.9372, 0.3543, 0.9187], ["O", 0.1172, 0.3806, 0.9399], ["O", 0.9502, 0.5005, 0.4812], ["O", 0.4332, 0.3104, 0.5531], ["Ta", 0.5275, 0.8896, 0.7502], ["O", 0.7558, 0.1957, 0.7957], ["O", 0.8598, 0.6795, 0.6532], ["O", 0.1528, 0.6411, 0.4553], ["Ta", 0.2446, 0.779, 0.6993], ["O", 0.7343, 0.3929, 0.475], ["O", 0.832, 0.0249, 0.8531], ["O", 0.5555, 0.3352, 0.8522], ["Ta", 0.7384, 0.3366, 0.8273], ["O", 0.2546, 0.2098, 0.9018], ["Ta", 0.1837, 0.1855, 0.8037], ["Ta", 0.9605, 0.594, 0.7108], ["O", 0.7776, 0.5337, 0.7241], ["O", 0.2595, 0.8454, 0.5491], ["O", 0.9193, 0.9544, 0.465], ["O", 0.3932, 0.0214, 0.879], ["O", 0.9006, 0.3321, 0.9797], ["O", 0.3679, 0.469, 0.8874], ["O", 0.0116, 0.1921, 0.6869], ["O", 0.8892, 0.7489, 0.73], ["Ta", 0.5085, 0.5099, 0.8533], ["O", 0.3405, 0.4087, 0.9802], ["O", 0.2535, 0.7196, 0.7578], ["O", 0.7236, 0.7658, 0.5923], ["O", 0.6048, 0.7286, 0.7457], ["O", 0.349, 0.2062, 0.824], ["O", 0.4715, 0.0492, 0.4847], ["O", 0.2545, 0.822, 0.6389], ["Ta", 0.8618, 0.8507, 0.6835], ["O", 0.225, 0.1881, 0.6049], ["O", 0.4163, 0.5017, 0.4835], ["O", 0.7965, 0.804, 0.8831], ["O", 0.1982, 0.1379, 0.7472], ["O", 0.7739, 0.5524, 0.5537], ["O", 0.6429, 0.6065, 0.4535], ["Ta", 0.6239, 0.8953, 0.5793], ["O", 0.6693, 0.0373, 0.6102], ["O", 0.4102, 0.8186, 0.9684], ["Ta", 0.3536, 0.9751, 0.5196], ["Ta", 0.4509, 0.1817, 0.8758], ["O", 0.4994, 0.8512, 0.6217], ["O", 0.9803, 0.4372, 0.6816], ["O", 0.8687, 0.429, 0.8108], ["O", 0.8994, 0.7289, 0.9537], ["O", 0.6115, 0.1128, 0.9746], ["Ta", 0.6271, 0.5594, 0.7455], ["O", 0.1684, 0.3491, 0.5317], ["O", 0.8191, 0.717, 0.4806], ["O", 0.3846, 0.3758, 0.6339], ["Ta", 0.9124, 0.3037, 0.6524], ["O", 0.9969, 0.1117, 0.779], ["O", 0.7424, 0.1484, 0.4741], ["O", 0.0078, 0.4479, 0.8768], ["O", 0.7954, 0.988, 0.9459], ["Ta", 0.4356, 0.5285, 0.6507], ["O", 0.9234, 0.8773, 0.8021], ["O", 0.4956, 0.1625, 0.6475], ["O", 0.9878, 0.1897, 0.9106], ["O", 0.6305, 0.4745, 0.7994], ["Ta", 0.2917, 0.7287, 0.8145], ["O", 0.7035, 0.9125, 0.6768], ["Ta", 0.8284, 0.0267, 0.7912], ["Ta", 0.2834, 0.3667, 0.9277], ["O", 0.1503, 0.8199, 0.8335], ["O", 0.1207, 0.3425, 0.8092], ["O", 0.1371, 0.0802, 0.8485], ["O", 0.4513, 0.2584, 0.9317], ["O", 0.379, 0.6177, 0.5986], ["O", 0.7647, 0.2054, 0.6704], ["O", 0.6291, 0.5874, 0.8829], ["Ta", 0.0468, 0.0584, 0.7216], ["O", 0.678, 0.9485, 0.7828], ["O", 0.4845, 0.8527, 0.5429], ["O", 0.8754, 0.9913, 0.7306], ["O", 0.4376, 0.6101, 0.8125], ["O", 0.3314, 0.8811, 0.4618], ["O", 0.5591, 0.0466, 0.72], ["Ta", 0.7185, 0.9736, 0.8954], ["O", 0.5994, 0.576, 0.6312], ["O", 0.982, 0.9515, 0.6643], ["O", 0.8067, 0.4308, 0.6275], ["O", 0.9627, 0.1305, 0.5359], ["Ta", 0.9835, 0.8248, 0.8527], ["O", 0.1117, 0.1215, 0.9747], ["Ta", 0.3361, 0.3748, 0.5094], ["O", 0.4208, 0.0657, 0.5707], ["Ta", 0.1102, 0.204, 0.5573], ["O", 0.9688, 0.6565, 0.8465], ["O", 0.0323, 0.9258, 0.9016], ["O", 0.2519, 0.9724, 0.9396], ["Ta", 0.7625, 0.6703, 0.926], ["O", 0.7271, 0.9498, 0.5326], ["O", 0.5247, 0.4909, 0.7057], ["Ta", 0.1197, 0.074, 0.9095], ["Ta", 0.0424, 0.5048, 0.8209], ["O", 0.8141, 0.502, 0.9388], ["O", 0.154, 0.9186, 0.7175], ["O", 0.3331, 0.2685, 0.4672], ["Ta", 0.398, 0.8749, 0.9131], ["O", 0.1419, 0.6193, 0.9775], ["O", 0.7982, 0.3143, 0.8819], ["O", 0.3527, 0.7534, 0.8767], ["O", 0.5727, 0.8781, 0.9056], ["Ta", 0.8397, 0.046, 0.504], ["Ta", 0.3587, 0.7875, 0.5942], ["Ta", 0.6408, 0.0843, 0.6683], ["O", 0.1146, 0.1304, 0.4489], ["Ta", 0.7576, 0.5917, 0.6118], ["O", 0.2159, 0.0907, 0.5295], ["Ta", 0.3942, 0.2114, 0.6023], ["Ta", 0.7919, 0.5482, 0.4936], ["O", 0.326, 0.6167, 0.6816], ["O", 0.4077, 0.8487, 0.7093], ["O", 0.0934, 0.68, 0.6893], ["O", 0.1962, 0.5831, 0.8269], ["O", 0.6442, 0.684, 0.9663], ["O", 0.6092, 0.1097, 0.8773], ["O", 0.998, 0.2689, 0.6032]]}, "definitions": "The barrier for holes is the channel's valence edge less the insulator's, and that for electrons is the insulator's conduction edge less the channel's. By our own rule, the glass's valence edge passes over one filled level for every 20 anions, which in oxides usually puts it 0.2 to 0.7 eV under the highest, and with nitrogen can put it further. Its conduction edge passes over up to as many empty levels that are spread over fewer than ten atoms.", "run_times": ["r²SCAN and HSE06 on the channel's crystal in our DFT code (8 atoms): 15 s on 16 vCPUs (AMD EPYC).", "melt, quench and vibrations of the glass with PET-MAD, 6 runs (98 atoms): 900 to 1,981 s each on 4 vCPUs (AMD EPYC, Intel Xeon).", "r²SCAN relaxation of the glass in our DFT code, 6 runs (98 atoms): 135 to 507 s each on 16 vCPUs (AMD EPYC, Intel Xeon).", "levels of the glass in our DFT code, once with HSE06 and twice with dielectric-dependent PBE0, 6 runs (98 atoms): 205 to 414 s each on 16 vCPUs (AMD EPYC).", "melt and quench of the insulator on the channel with PET-MAD, 10 runs (212 atoms): 488 to 17,994 s each on 16 vCPUs (AMD EPYC, Intel Xeon).", "r²SCAN relaxation of the stack in our DFT code, 10 runs (212 atoms): 161 to 490 s each on 16 vCPUs (AMD EPYC, Intel Xeon)."]}